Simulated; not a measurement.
{"formula": "Mn2FePd8", "space_group": "C2/m", "property": "relaxed structure and formation energy", "method": {"name": "r²SCAN", "program": "dft", "known_error": "On magnetic metals in our tests, it missed measured formation enthalpies by 0.08 eV per atom and volumes by 2% on average. Its competing phases and elements may have used any of our builds. Put on one zero, their energies agreed within 0.13 meV per atom in nine of ten, but about one magnetic run in fifty ended in another state."}, "notes": ["A learned potential took the relaxation's first steps, and DFT finished it. No distortion of lower symmetry was looked for, except any that an order of spins or orbitals brings, so the crystal may be unstable against one.", "The hull is built from a list of measured and predicted phases of these elements, in the same method. Most of those were relaxed by a learned potential and then loosely by DFT, which in a few left the potential's cell as it was.", "In our tests the cohesive energies of 22 transition metals missed by 0.4 eV per atom on average, and a compound carries its elements' errors in proportion.", "The states at the Fermi level are averaged over about 0.1 eV.", "A label such as Pd1 counts that element's sites, in the structure's order.", "Our list of phases has no other structure of this formula, so none was compared.", "r²SCAN puts the magnetic metals Cr, Fe and Co too low in energy beside many of their compounds, so one that has been made can seem unstable, most of all where that element is among its competing phases. In our tests, the formation energies of CoSb, Co₂P, Zr₂Co, HfCo₂, FeGe, FeSi and Cr₃Si lay about 0.1 to 0.2 eV per atom above measured ones, but those of Pt's alloys with Cr or Fe (CrPt₃, FePt, FePt₃ and Fe₃Pt) lay about as far below.", "r²SCAN can give a metal moments that are too large, or that the real one lacks, and can choose the wrong order."], "structure": {"cell": {"a": 13.873, "b": 3.969, "c": 6.102, "beta": 105.64}, "sites": [["Mn", "4i", 0.2759, 0, 0.3547], ["Fe", "2a", 0, 0, 0], ["Pd", "4i", 0.0951, 0, 0.4516], ["Pd", "4i", 0.1784, 0, 0.914], ["Pd", "4i", 0.3596, 0, 0.812], ["Pd", "4i", 0.4573, 0, 0.2684]], "relaxed_in": "r²SCAN", "before_relaxation": {"source": "a calculated one from the Alexandria database", "space_group": "C2/m", "cell": {"a": 13.953, "b": 3.99, "c": 6.188, "beta": 106.17}, "sites": [["Mn", "4i", 0.2765, 0, 0.351], ["Fe", "2a", 0, 0, 0], ["Pd", "4i", 0.0959, 0, 0.4538], ["Pd", "4i", 0.1782, 0, 0.9148], ["Pd", "4i", 0.3586, 0, 0.8095], ["Pd", "4i", 0.4573, 0, 0.2685]]}}, "values": {"formation_energy_eV_per_atom": -0.292, "energy_above_hull_meV_per_atom": 24, "cohesive_energy_eV_per_atom": 4.29, "band_gap_eV": 0.0, "states_at_fermi_level_per_eV_per_atom": 0.44, "unenhanced_sommerfeld_coefficient_mJ_per_K2_per_mol_of_atoms": 1.03, "density_g_per_cm3": 10.44, "volume_Å3_per_atom": 14.71, "magnetic_order": "antiferromagnetic", "kind_of_order_is_decided_in_this_method": true, "net_moment_μB_per_formula_unit": 0.0, "dimensions_of_bonding": 3, "is_polar": false, "nearest_neighbours_Å": {"Mn–Pd": 2.66, "Fe–Pd": 2.67, "Pd–Pd": 2.71}, "neighbours": {"Mn": "10 Pd at 2.66 to 2.75 Å and 2 Mn at 2.88 Å [cuboctahedron]", "Fe": "12 Pd at 2.67 to 2.80 Å [cuboctahedron]", "Pd1": "1 Fe at 2.72 Å, 3 Mn (2 at 2.72 and 1 at 2.73 Å) and 8 Pd at 2.73 to 2.85 Å [cuboctahedron]", "Pd2": "3 Mn (1 at 2.66 and 2 at 2.75 Å), 1 Fe at 2.67 Å and 8 Pd at 2.74 to 2.80 Å [cuboctahedron]", "Pd3": "7 Pd at 2.71 to 2.75 Å, 3 Mn (1 at 2.72 and 2 at 2.73 Å) and 2 Fe at 2.80 Å [cuboctahedron]", "Pd4": "1 Mn at 2.71 Å, 9 Pd at 2.71 to 2.84 Å and 2 Fe at 2.74 Å [cuboctahedron]"}, "shortest_distances_of_other_pairs_Å": {"Mn–Fe": 3.86, "Fe–Fe": 3.97}, "lowest_mixture_of_other_formulas": [{"formula": "Fe2Pd7", "space_group": "Fmmm", "share_of_atoms": 0.409, "formation_energy_eV_per_atom": -0.157, "structure_is_by_analogy": true}, {"formula": "MnPd2", "space_group": "Pnma", "share_of_atoms": 0.409, "formation_energy_eV_per_atom": -0.454, "structure_is_from": "the Materials Project"}, {"formula": "MnPd3", "space_group": "I4/mmm", "share_of_atoms": 0.182, "formation_energy_eV_per_atom": -0.364, "structure_is_from": "the Materials Project"}], "energy_above_that_mixture_meV_per_atom": 24}, "notes_on_the_results": {"notes": ["The formation energy is relative to antiferromagnetic δ-Mn (lower in r²SCAN than its usual form), ferromagnetic bcc Fe and fcc Pd (ferromagnetic in r²SCAN, unlike the real metal; the moments lower that metal by about 10 meV per Pd atom)."]}, "run_times": {"relaxation_and_ground_state": ["The learned potential PET-OMat, first guess at the structure, which DFT may not use (11 atoms): 14 s on 4 vCPUs (Intel Xeon).", "r²SCAN single point (11 atoms, 72 k-points, spin-polarised): 19 s on 4 vCPUs (AMD EPYC).", "r²SCAN single point, 19 runs (spin-polarised): from 7 s (11 atoms, 240 k-points, light settings) to 48 s (11 atoms, 600 k-points) on 16 vCPUs, summing to 7.0 min.", "r²SCAN relaxation, 2 runs (spin-polarised, 5 steps): 17 s (11 atoms, 240 k-points) and 49 s (22 atoms, 120 k-points) on 16 vCPUs.", "r²SCAN single point with band energies (22 atoms, 280 k-points, bands at 218 k-points, spin-polarised): 2.2 min on 16 vCPUs (Intel Xeon).", "Together these used 2.8 vCPU-hours."]}}